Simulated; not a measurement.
{"formula": "CuMgP2O7", "space_group": "P2_1/c", "property": "magnetic ground state among collinear orders", "method": {"name": "r²SCAN+U (U = 3 eV on Cu)", "program": "dft", "known_error": "It can choose the wrong order, or give one to a crystal that really has none, and on three antiferromagnets of divalent Cu in our tests, r²SCAN with a U made the strongest coupling 1.3 to 1.9 times the measured one. Its competing phases and elements may have used any of our builds. Put on one zero, their energies agreed within 0.13 meV per atom in nine of ten, but about one magnetic run in fifty ended in another state."}, "notes": ["The moments are spins alone, and a site's is that within a sphere whose radius is about 0.4 of its atom's shortest bond.", "A label such as O1 counts that element's sites, in the structure's order.", "In our tests on ten oxides and oxychlorides of divalent Cu, the gap in r²SCAN with a U missed measured ones by 0.4 eV on average, and was from 1.0 too narrow to 0.4 too wide."], "caution": "Some of these results are doubtful; see the notes after them.", "structure": {"cell": {"a": 6.89, "b": 8.227, "c": 9.044, "beta": 112.56}, "sites": [["Cu", "4e", 0.2129, 0.0586, 0.3398], ["Mg", "4e", 0.2633, 0.0686, 0.8912], ["P", "4e", 0.0432, 0.7248, 0.9722], ["P", "4e", 0.4467, 0.7297, 0.2617], ["O", "4e", -0.0044, 0.5887, 0.8474], ["O", "4e", 0.0735, 0.6122, 0.4086], ["O", "4e", 0.1213, 0.2341, 0.4523], ["O", "4e", 0.2549, 0.6634, 0.1083], ["O", "4e", 0.3723, 0.2402, 0.2973], ["O", "4e", 0.3945, 0.6083, 0.813], ["O", "4e", 0.4843, 0.5966, 0.3855]], "relaxed_in": "r²SCAN+U (U = 3 eV on Cu)", "starting_structure": "a calculated one from the Alexandria database"}, "values": {"magnetic_order": "antiferromagnetic", "kind_of_order_is_decided_in_this_method": true, "net_moment_μB_per_formula_unit": 0.0, "site_moments_μB": {"Cu": [0.76, -0.76], "O1": [0.05, -0.05], "O3": [0.04, -0.04], "O5": [0.04, -0.04]}, "list_of_orders": [{"order": "spins opposed in none of the Cu–Cu pairs at 4.02 Å, 1/3 at 4.95 Å and all at 5.51 Å", "energy_meV_per_magnetic_atom": -3.6}, {"order": "spins opposed in all of the Cu–Cu pairs at 4.02 Å, none at 4.95 Å and none at 5.51 Å", "energy_meV_per_magnetic_atom": -3.5}, {"order": "the ground state's order (spins opposed in all of the Cu–Cu pairs at 4.02 Å, all at 4.95 Å and none at 5.51 Å)", "energy_meV_per_magnetic_atom": -3.5}, {"order": "spins opposed in none of the Cu–Cu pairs at 4.02 Å, 2/3 at 4.95 Å and all at 5.51 Å", "energy_meV_per_magnetic_atom": -3.4}, {"order": "parallel spins", "energy_meV_per_magnetic_atom": 0}]}, "ground_state": {"method": "r²SCAN+U", "program": "dft", "energy_above_hull_meV_per_atom": 0}, "notes_on_the_results": {"notes": ["By their coarse meshes of k-points, the list's energies can be several meV off.", "Spins are opposed in all of the Cu–Cu pairs at 4.02 Å and in all at 4.95 Å. The spins form alternating (100) layers, 2.7 to 3.7 Å apart.", "This is the lowest state found from 14 collinear starts. The list's distances and energies, per Cu, are from rougher runs with fewer k-points, on the structure relaxed from parallel spins. With the full k-points, and relaxed only where that promised a gain, this state lies 3.5 meV per Cu below parallel spins. Relaxing this order promised next to no gain, so its structure is the one to which the parallel start relaxed. The list leaves out further states, from −1.8 up.", "The electrons with a U may settle in several states, and this is the lowest that a search found in this cell."]}}